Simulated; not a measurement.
{"formula": "C11H13N5O5", "space_group": "P1", "property": "relaxed structure and formation energy", "method": {"name": "r²SCAN+rVV10", "program": "dft", "known_error": "On molecular and organic crystals with hydrogen in our tests, none with a Hubbard U, it put 14 formation energies 0.1 eV per atom below their measured enthalpies, and made volumes 5% too small, on average. Its competing phases and elements may have used any of our builds. Put on one zero, their energies agreed within 0.13 meV per atom in nine of ten, but about one magnetic run in fifty ended in another state."}, "notes": ["The hull is built from a list of measured and predicted phases of these elements, in the same method. Most of those were relaxed by a learned potential and then loosely by DFT, which in a few left the potential's cell as it was.", "The formation energy leaves out zero-point energy, which matters with so much hydrogen, and in our tests those of compounds rich in N–H bonds lay 0.06 to 0.19 eV per atom below their measured enthalpies.", "The cohesive energy is relative to free atoms, and not to free molecules.", "An organic compound can lie far above the hull and still keep, since its bonds change only over high barriers.", "The groups are judged by their atoms' distances, and leave out bonds to metals.", "A label such as C1 counts that element's sites, in the structure's order.", "The formation energy is relative to graphite, H₂ molecules, O₂ molecules and N₂ molecules.", "Our list of phases has no other structure of this formula, so none was compared.", "In a crystal of molecules, the gap in r²SCAN+rVV10 was typically 35 to 45% narrower than by G₀W₀ in our tests."], "structure": {"cell": {"a": 4.837, "b": 8.766, "c": 13.885, "alpha": 106.2, "beta": 94.4, "gamma": 92.03}, "sites": [["C", "1a", 0, 0, 0], ["C", "1a", 0.0033, 0.4859, 0.2508], ["C", "1a", 0.0137, 0.5631, 0.3631], ["C", "1a", 0.0118, 0.0757, 0.9194], ["C", "1a", 0.0239, 0.221, 0.772], ["C", "1a", 0.1691, 0.7241, 0.3724], ["C", "1a", 0.1936, 0.0319, 0.8425], ["C", "1a", 0.268, 0.5496, 0.1166], ["C", "1a", 0.2797, 0.5413, 0.224], ["C", "1a", 0.4688, 0.0954, 0.5134], ["C", "1a", 0.6139, 0.0725, 0.3394], ["C", "1a", 0.6367, 0.0315, 0.4312], ["C", "1a", 0.6377, 0.1823, 0.0623], ["C", "1a", 0.6547, 0.4, 0.8368], ["C", "1a", 0.6993, 0.917, 0.5984], ["C", "1a", 0.69, 0.5274, 0.7101], ["C", "1a", 0.7887, 0.5688, 0.8854], ["C", "1a", 0.8037, 0.4744, 0.6072], ["C", "1a", 0.8198, 0.9155, 0.4423], ["C", "1a", 0.8393, 0.2016, 0.9209], ["C", "1a", 0.9075, 0.6056, 0.7961], ["C", "1a", 0.9396, 0.8955, 0.2783], ["H", "1a", 0.0209, 0.2794, 0.7128], ["H", "1a", 0.0697, 0.841, 0.2195], ["H", "1a", 0.1086, 0.5541, 0.7833], ["H", "1a", 0.145, 0.6479, 0.1077], ["H", "1a", 0.163, 0.4381, 0.0692], ["H", "1a", 0.1436, 0.512, 0.4855], ["H", "1a", 0.2856, 0.7697, 0.4459], ["H", "1a", 0.3845, 0.8552, 0.8863], ["H", "1a", 0.3337, 0.2435, 0.3744], ["H", "1a", 0.4435, 0.4658, 0.2373], ["H", "1a", 0.4448, 0.1969, 0.2509], ["H", "1a", 0.3997, 0.0694, 0.6541], ["H", "1a", 0.4917, 0.8963, 0.7763], ["H", "1a", 0.4763, 0.3771, 0.875], ["H", "1a", 0.5176, 0.6038, 0.7076], ["H", "1a", 0.5331, 0.6606, 0.9833], ["H", "1a", 0.5915, 0.4625, 0.0507], ["H", "1a", 0.6376, 0.4628, 0.5468], ["H", "1a", 0.7857, 0.016, 0.1267], ["H", "1a", 0.8086, 0.5787, 0.3914], ["H", "1a", 0.8348, 0.5306, 0.2114], ["H", "1a", 0.8939, 0.359, 0.596], ["H", "1a", 0.9373, 0.7329, 0.8075], ["H", "1a", 0.9467, 0.5725, 0.9469], ["H", "1a", 0.9508, 0.6873, 0.61], ["H", "1a", 0.9752, 0.3567, 0.2322], ["O", "1a", 0.0243, 0.5822, 0.6001], ["O", "1a", 0.1439, 0.8919, 0.0104], ["O", "1a", 0.1797, 0.4754, 0.4138], ["O", "1a", 0.2905, 0.1926, 0.5141], ["O", "1a", 0.3451, 0.6988, 0.2953], ["O", "1a", 0.4661, 0.2228, 0.1248], ["O", "1a", 0.534, 0.5706, 0.0831], ["O", "1a", 0.579, 0.674, 0.9185], ["O", "1a", 0.5776, 0.388, 0.736], ["O", "1a", 0.7143, 0.8639, 0.6729], ["N", "1a", 0.1948, 0.1096, 0.7694], ["N", "1a", 0.3706, 0.9194, 0.8356], ["N", "1a", 0.4465, 0.1783, 0.3205], ["N", "1a", 0.5189, 0.0337, 0.5942], ["N", "1a", 0.6661, 0.2587, 0.99], ["N", "1a", 0.77, 0.9998, 0.2632], ["N", "1a", 0.8052, 0.0598, 0.0659], ["N", "1a", 0.8567, 0.8602, 0.5213], ["N", "1a", 0.8474, 0.2723, 0.8432], ["N", "1a", 0.9741, 0.8492, 0.3626]], "relaxed_in": "r²SCAN+rVV10", "before_relaxation": {"source": "a measured one from the Crystallography Open Database", "space_group": "P1", "cell": {"a": 4.912, "b": 8.853, "c": 13.96, "alpha": 105.33, "beta": 93.53, "gamma": 91.85}, "sites": [["C", "1a", 0, 0, 0], ["C", "1a", 0.0012, 0.4836, 0.2496], ["C", "1a", 0.0116, 0.5564, 0.3617], ["C", "1a", 0.014, 0.0757, 0.92], ["C", "1a", 0.0334, 0.2197, 0.7729], ["C", "1a", 0.1612, 0.7145, 0.3704], ["C", "1a", 0.1956, 0.0313, 0.8433], ["C", "1a", 0.2606, 0.5464, 0.1165], ["C", "1a", 0.2735, 0.5381, 0.2224], ["C", "1a", 0.4673, 0.0859, 0.5106], ["C", "1a", 0.6124, 0.0615, 0.3377], ["C", "1a", 0.634, 0.0201, 0.4288], ["C", "1a", 0.6432, 0.179, 0.0612], ["C", "1a", 0.6667, 0.3966, 0.836], ["C", "1a", 0.6984, 0.9127, 0.5976], ["C", "1a", 0.6997, 0.523, 0.7081], ["C", "1a", 0.7941, 0.5625, 0.8815], ["C", "1a", 0.8125, 0.4704, 0.6059], ["C", "1a", 0.8144, 0.9051, 0.4403], ["C", "1a", 0.8462, 0.1985, 0.9203], ["C", "1a", 0.9123, 0.6017, 0.7926], ["C", "1a", 0.9304, 0.8873, 0.2775], ["H", "1a", 0.0349, 0.2689, 0.7218], ["H", "1a", 0.0348, 0.8396, 0.2256], ["H", "1a", 0.0899, 0.5584, 0.7808], ["H", "1a", 0.1511, 0.6331, 0.1103], ["H", "1a", 0.1706, 0.4506, 0.0743], ["H", "1a", 0.1908, 0.5049, 0.4688], ["H", "1a", 0.2701, 0.7484, 0.4342], ["H", "1a", 0.3803, 0.8714, 0.8805], ["H", "1a", 0.3823, 0.2234, 0.3665], ["H", "1a", 0.4137, 0.4666, 0.2328], ["H", "1a", 0.4173, 0.1664, 0.2585], ["H", "1a", 0.4483, 0.0584, 0.6405], ["H", "1a", 0.4703, 0.8984, 0.7935], ["H", "1a", 0.5008, 0.3828, 0.869], ["H", "1a", 0.5543, 0.6004, 0.7085], ["H", "1a", 0.5611, 0.6728, 0.9717], ["H", "1a", 0.591, 0.4814, 0.0588], ["H", "1a", 0.6668, 0.465, 0.5547], ["H", "1a", 0.8053, 0.0114, 0.1235], ["H", "1a", 0.83, 0.5673, 0.3874], ["H", "1a", 0.851, 0.5216, 0.2155], ["H", "1a", 0.8807, 0.3663, 0.5966], ["H", "1a", 0.9284, 0.7141, 0.8014], ["H", "1a", 0.9342, 0.5661, 0.9353], ["H", "1a", 0.982, 0.6677, 0.6123], ["H", "1a", 0.9831, 0.37, 0.2336], ["O", "1a", 0.0311, 0.5775, 0.5952], ["O", "1a", 0.1425, 0.8912, 0.0104], ["O", "1a", 0.1819, 0.4669, 0.4084], ["O", "1a", 0.2899, 0.1816, 0.51], ["O", "1a", 0.3347, 0.6934, 0.2914], ["O", "1a", 0.4735, 0.2199, 0.1242], ["O", "1a", 0.5288, 0.5674, 0.0815], ["O", "1a", 0.584, 0.6661, 0.9131], ["O", "1a", 0.5975, 0.384, 0.7345], ["O", "1a", 0.7175, 0.867, 0.6741], ["N", "1a", 0.2045, 0.1076, 0.7695], ["N", "1a", 0.3705, 0.9206, 0.8372], ["N", "1a", 0.4467, 0.1673, 0.3175], ["N", "1a", 0.518, 0.0272, 0.5911], ["N", "1a", 0.6724, 0.2564, 0.9887], ["N", "1a", 0.7698, 0.9903, 0.2605], ["N", "1a", 0.8071, 0.057, 0.0652], ["N", "1a", 0.8513, 0.8533, 0.5201], ["N", "1a", 0.8567, 0.2703, 0.8427], ["N", "1a", 0.9663, 0.8401, 0.3606]]}}, "values": {"formation_energy_eV_per_atom": -0.377, "energy_above_hull_meV_per_atom": 180, "cohesive_energy_eV_per_atom": 4.89, "band_gap_eV": 3.21, "gap_is_direct": true, "least_direct_gap_eV": 3.21, "density_g_per_cm3": 1.74, "volume_Å3_per_atom": 8.28, "magnetic_order": "none", "covalent_groups_of_non_metals_per_formula_unit": {"C11H13N5O5": 1}, "dimensions_of_bonding": 0, "is_polar": true, "nearest_neighbours_Å": {"H–O": 0.98, "H–N": 1.02, "C–H": 1.08, "C–O": 1.23, "C–N": 1.3, "C–C": 1.4}, "neighbours": {"C1 and C10": "1 O at 1.23 Å, 1 N at 1.38 Å and 1 C at 1.45 Å", "C2 and C21": "2 H at 1.09 Å (108 to 109° apart) and 2 C at 1.51 to 1.52 Å (C–C–C 103°)", "C3, C9, C16 and C17": "1 H at 1.09 Å, 1 O at 1.41 to 1.47 Å and 2 C at 1.51 to 1.54 Å", "C4 and C12": "3 C at 1.40 to 1.45 Å", "C5 and C22": "1 H at 1.08 Å and 2 N at 1.30 to 1.35 Å (N–C–N 126°)", "C6 and C14": "1 H at 1.09 Å, 1 O at 1.39 Å, 1 N at 1.50 Å and 1 C at 1.54 Å", "C7, C11, C19 and C20": "2 N at 1.32 to 1.39 Å and 1 C at 1.40 to 1.42 Å", "C8 and C18": "2 H at 1.09 to 1.10 Å (108° apart), 1 O at 1.42 to 1.43 Å and 1 C at 1.51 to 1.53 Å (O–C–C 111 to 114°)", "C13 and C15": "1 O at 1.24 to 1.25 Å and 2 N at 1.35 to 1.38 Å", "H1, H2, H3, H4, H5, H7, H10, H14, H15, H18, H20, H21, H22, H23, H24 and H26": "1 C at 1.08 to 1.10 Å", "H6": "1 O at 0.99 Å, facing 1 O at 1.69 Å (O–H···O 170°)", "H8 and H9": "1 N at 1.02 Å, facing 1 O at 2.01 to 2.13 Å (N–H···O 137 to 142°)", "H11 and H13": "1 N at 1.02 to 1.03 Å, facing 1 O at 1.83 to 1.84 Å (N–H···O 176 to 177°)", "H12 and H19": "1 N at 1.03 Å, facing 1 N at 1.90 to 1.95 Å (N–H···N 163 to 172°)", "H16 and H25": "1 O at 0.98 Å, facing 1 O at 1.78 to 2.00 Å (O–H···O 155 to 157°)", "H17": "1 O at 0.99 Å, facing 1 N at 1.81 Å (O–H···N 175°)", "O1, O3, O7 and O8": "1 H at 0.98 to 0.99 Å and 1 C at 1.41 to 1.43 Å", "O2, O4, O6 and O10": "1 C at 1.23 to 1.25 Å", "O5 and O9": "2 C at 1.39 to 1.47 Å (110° apart)", "N1, N5, N6 and N8": "2 C at 1.30 to 1.37 Å (117 to 119° apart)", "N2 and N3": "2 H at 1.02 to 1.03 Å (121° apart) and 1 C at 1.32 Å", "N4 and N7": "1 H at 1.03 Å and 2 C at 1.38 Å (C–N–C 126°)", "N9 and N10": "3 C at 1.34 to 1.50 Å"}, "lowest_mixture_of_other_formulas": [{"formula": "NH4CH2O2N", "space_group": "Ibam", "share_of_atoms": 0.566, "formation_energy_eV_per_atom": -0.731, "structure_is_from": "the Materials Project"}, {"formula": "C", "share_of_atoms": 0.257}, {"formula": "NH4HCO3", "space_group": "Pccn", "share_of_atoms": 0.147, "formation_energy_eV_per_atom": -0.965, "structure_is_from": "the Materials Project"}, {"formula": "N2", "space_group": "P4_2/mnm", "share_of_atoms": 0.029, "formation_energy_eV_per_atom": -0.047, "structure_is_from": "the Materials Project"}], "energy_above_that_mixture_meV_per_atom": 180}, "measured": ["Measured at an unlisted temperature: a = 4.912 Å, b = 8.853 Å, c = 13.960 Å, α = 105.33°, β = 93.53° and γ = 91.85° (Zhao et al., Nature communications, 2014; COD 1513799). The relaxed volume is 3.6% smaller. In the measured cell, the relaxed fractional coordinates put every atom but H within 0.10 Å of its measured place, and every H within 0.33 Å. A measured place of H is often rough, above all where it was found with X-rays, which hardly see H and put it too near the atom that it is bonded to."], "notes_on_the_results": {"notes": ["DFT reaches this structure both by itself and after a learned potential has taken the relaxation's first steps. No distortion of lower symmetry was looked for, except any that an order of spins or orbitals brings, so the crystal may be unstable against one.", "The strongest bonds, judged by their lengths, form separate C₁₁H₁₃O₅N₅ groups, and the shortest contact between those is H–O at 1.69 Å. Between atoms other than H it is O–O at 2.67 Å.", "No moments survive from a start with parallel spins.", "The band gap is direct, at the zone-boundary point k = (0.5, −0.5, 0.5). The valence bands are as high at the zone-boundary point k = (0.5, −0.5, 0), to within 0.01 eV. Here k is in the reciprocal axes of the conventional cell."]}, "run_times": {"relaxation_and_ground_state": ["The learned potential PET-MAD, first guess at the structure, which DFT may not use (68 atoms): 63 s on 4 vCPUs (AMD EPYC).", "r²SCAN+rVV10 single point, 2 runs (68 atoms, 20 k-points, spin-polarised): 30 to 34 s each on 16 vCPUs (Intel Xeon).", "r²SCAN+rVV10 relaxation, 4 runs (68 atoms): from 19 s (24 k-points, 2 steps) to 1.8 min (96 k-points, 2 steps) on 16 vCPUs, summing to 3.8 min.", "r²SCAN+rVV10 single point with band energies, 3 runs (68 atoms, 24 k-points): from 24 s (bands at 45 k-points) to 1.9 min (bands at 107 k-points) on 16 vCPUs, summing to 2.8 min.", "Together these used 2.1 vCPU-hours."]}}